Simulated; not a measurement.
{"material": "amorphous Sb₁₁Se₈₂S₇", "nominal_atomic_percent": {"S": 7.0, "Sb": 11.0, "Se": 82.0}, "how_its_cells_were_made": "A learned potential (a NEP) cooled 6 melts of about 100 atoms (starting temperature 1200 K) at 0.7 K/ps, under 0.3 GPa, and another, PET-MAD, annealed them. VASP, in r²SCAN+rVV10 without spin, then relaxed each glass's atoms and volume at 0 K. The melts were cooled under a load, which was chosen to bring six trial glasses near their measured densities. So fast a quench leaves more disorder than a real glass has, and the composition may really crystallise or unmix.", "cell": "Number 5 of 6. One cell's values scatter about the glass's.", "atoms_in_the_cell": {"S": 7, "Sb": 12, "Se": 84}, "structure": {"method": "A learned potential's quench, last relaxed in r²SCAN+rVV10 by our DFT code.", "cubic_cell_side_angstrom": 14.65, "positions_angstrom": {"S": [[8.44, 7.12, 9.01], [11.31, 0.26, 2.76], [3.1, 14.41, 3.74], [9.16, 0.59, 5.34], [7.9, 5.71, 0.53], [12.21, 5.8, 3.7], [5.77, 11.58, 9.29]], "Sb": [[10.99, 12.28, 8.78], [4.6, 11.03, 7.18], [4.92, 7.6, 9.2], [12.27, 0.81, 13.65], [8.35, 14.43, 7.5], [1.78, 6.17, 9.42], [0.91, 2.76, 12.91], [14.53, 6.77, 4.09], [10.68, 13.39, 4.7], [4.89, 13.85, 9.58], [11.67, 2.39, 3.88], [4.29, 5.96, 5.34]], "Se": [[5.87, 7.72, 12.82], [9.18, 11.77, 3.23], [4.76, 0.63, 2.57], [1.64, 12.59, 11.24], [3.22, 7.44, 1.93], [9.61, 4.9, 13.87], [4.3, 10.55, 3.88], [13.55, 14.2, 6.11], [13.45, 12.5, 7.71], [1.44, 14.03, 14.38], [4.69, 3.77, 0.65], [3.8, 14.54, 5.83], [3.91, 11.12, 14.59], [2.73, 8.82, 3.78], [4.11, 5.12, 9.09], [12.1, 8.45, 11.93], [12.96, 12.7, 11.17], [9.05, 9.61, 13.4], [2.34, 12.24, 7.73], [2.76, 8.23, 7.93], [9.48, 13.29, 12.66], [10.47, 8.89, 4.47], [6.69, 2.67, 5.67], [8.73, 6.05, 10.98], [0.31, 8.82, 0.88], [7.84, 9.34, 0.77], [0.6, 9.94, 13.32], [4.46, 3.35, 5.67], [2.08, 12.03, 1.0], [11.76, 8.0, 8.55], [10.51, 12.04, 1.31], [1.46, 2.11, 7.12], [13.42, 0.4, 11.39], [1.47, 5.18, 13.69], [7.32, 10.05, 11.87], [9.08, 11.94, 6.91], [8.12, 2.06, 2.3], [1.38, 4.63, 2.12], [6.84, 6.22, 5.84], [11.57, 12.21, 12.99], [6.52, 9.68, 4.18], [4.07, 2.49, 11.84], [6.9, 0.32, 10.89], [9.57, 4.36, 6.89], [10.96, 6.73, 5.25], [8.42, 2.96, 13.3], [7.75, 2.97, 7.8], [3.94, 8.29, 11.56], [9.11, 1.41, 0.29], [13.04, 3.25, 12.94], [0.81, 3.39, 10.27], [0.28, 2.58, 1.69], [9.54, 3.74, 3.06], [6.57, 5.69, 11.76], [8.75, 7.36, 1.67], [14.0, 14.42, 0.77], [5.64, 13.09, 5.85], [5.69, 12.73, 14.64], [9.65, 8.89, 9.34], [4.58, 1.71, 13.92], [12.38, 10.64, 1.47], [10.54, 0.14, 8.91], [13.77, 11.86, 3.0], [14.44, 8.25, 11.96], [1.29, 4.63, 4.54], [6.04, 2.47, 10.45], [11.51, 4.22, 8.1], [11.94, 10.24, 5.76], [6.83, 8.57, 6.2], [6.17, 13.42, 2.16], [11.78, 5.99, 9.76], [13.62, 6.99, 0.32], [3.85, 5.3, 13.83], [13.82, 1.6, 7.21], [8.37, 12.17, 10.97], [11.56, 7.86, 14.28], [3.83, 13.24, 11.86], [0.33, 5.23, 7.44], [14.27, 7.34, 6.64], [2.21, 1.72, 9.31], [12.67, 3.22, 1.59], [1.9, 10.88, 9.65], [5.08, 6.29, 2.86], [14.02, 10.22, 4.67]]}}, "density": {"method": "The volume that VASP's r²SCAN+rVV10 gave after the learned potential's quench.", "known_error": "It was about 4% under the measured density in 32 chalcogenide glasses and films.", "g_per_cm3": 4.39}, "thermal_conductivity": {"method": "Calculated by the harmonic theory of Allen and Feldman, in r²SCAN+rVV10 without spin, by our plane-wave PAW DFT code. That relaxed the cell's atoms again at its volume, to 0.003 eV/Å, and found its force constants by perturbation theory, at 300 eV and Γ. They were interpolated to 4×4×4 wavevectors, with the long-ranged forces of the Born charges. A mode's diffusivity sums its couplings to the others by the heat flux, and we gave that sum's delta function a Gaussian's standard deviation of 0.34 meV, which is four spacings of the lower half of the modes. The modes have Bose–Einstein statistics, and the structure is frozen at every temperature. Anharmonicity, the long free paths of sound waves, any electrons' heat and a film's interfaces are left out.", "known_error": "It usually reads low, and it failed its check on changes. For about 35 chalcogenide glasses and films at room temperature, it gave a median of about 0.75 of the measured value, and 0.6 to 1.15 for eight in ten. Most bulk selenides read about 0.7, as did Ge₂Sb₂Te₅, the best-measured film, while one laboratory's films and two Te-rich glasses mostly read high. It followed the changes among bulk Ge–Ga–Se glasses, but among like tellurides it did worse than assuming none. Other temperatures are unchecked, and many such glasses soften or crystallise below 600 K.", "at_300_k_w_per_m_k": 0.119, "along_x_y_and_z_at_300_k_w_per_m_k": [0.112, 0.117, 0.13], "by_temperature_w_per_m_k": {"100 K": 0.112, "150 K": 0.116, "200 K": 0.118, "250 K": 0.119, "300 K": 0.119, "400 K": 0.12, "500 K": 0.12, "600 K": 0.12}}, "run_times": ["r²SCAN+rVV10 relaxation, perturbation theory with a field and Allen–Feldman sums in our DFT code (103 atoms): 1,020 s on 16 vCPUs (AMD EPYC)."]}